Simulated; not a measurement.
{"formula": "RbAg3Ca4F12", "space_group": "Im-3", "property": "spin–orbit splittings at the band edges", "method": {"name": "r²SCAN with spin–orbit coupling", "program": "dft", "known_error": "In our tests on 11 semiconductors with no atom heavier than tellurium, r²SCAN's split-off energies were typically 5% under the measured ones (in Carrier and Wei, arXiv:cond-mat/0403409), while its gaps are usually too narrow, and its spin splittings have had only one test against measurement (Sakano et al., arXiv:1205.3005)."}, "notes": ["The bands, and so the gap, were made self-consistent with spin–orbit coupling, with no atom moved.", "The crystal has an inversion, which with time reversal keeps every level twofold, so no band's spins are split.", "The remaining notes are on the crystal's structure and ground state.", "r²SCAN puts Cu's and Ag's filled d levels too high, so such a compound's gap is typically 1 to 2 eV too narrow, and can close."], "structure": {"cell": {"a": 8.58}, "sites": [["Rb", "2a", 0, 0, 0], ["Ag", "6b", 0, 0.5, 0.5], ["Ca", "8c", 0.25, 0.25, 0.25], ["F", "24g", 0, 0.1873, 0.2962]], "relaxed_in": "r²SCAN", "starting_structure": "a calculated one from the Alexandria database"}, "values": {"r²SCAN_gap_without_the_coupling_eV": 2.89, "r²SCAN_gap_with_the_coupling_eV": 2.83, "valence_top_at": "H", "conduction_bottom_at": "Γ", "valence_split_off_energy_eV": 0.037, "valence_spin_splitting_meV": 0, "valence_spin_splitting_coefficient_α_eV_Å": 0, "conduction_spin_splitting_meV": 0, "conduction_spin_splitting_coefficient_α_eV_Å": 0}, "ground_state": {"method": "r²SCAN", "program": "dft", "energy_above_hull_meV_per_atom": 56, "magnetic_order": "none"}, "notes_on_the_results": {"notes": ["Without the coupling, the valence edge at H is a threefold level. With it, the edge there is fourfold, counting spins, and a twofold level lies 37 meV lower, which is the split-off energy.", "Without the coupling, the conduction edge isn't a threefold level that lies clear of the other bands, so it gets no split-off energy."]}, "run_times": {"this_property": ["r²SCAN+SOC single point with band energies (20 atoms, 3×3×3 k-mesh, with a search for the band edges over many further k-points): 14 s on 16 vCPUs (Intel Xeon)."]}}